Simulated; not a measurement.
{"material": "amorphous Hf₈₁Y₁₉ oxide", "family": "amorphous high-κ oxides", "design": {"base": "Hf", "second": "Y", "second_percent": 19, "third": null, "third_percent": 0, "fourth": null, "fourth_percent": 0, "nitrogen": 0}, "nominal_atomic_percent": {"Hf": 27.88, "O": 65.58, "Y": 6.54}, "method": "One cell of this glass, which learned potentials quenched from the melt and DFT then relaxed. One cell's values scatter about the glass's. Springs kept the hot anions from pairing. So fast a quench leaves more disorder than a real glass has, and the composition may really crystallise or unmix. VASP then calculated the cells in r²SCAN+rVV10 at one k-point, without spin. A cell counts as relaxed if no force is over 0.15 eV/Å. A learned potential proposes how the ions follow a strain or a field, and directions in which it slides are pinned. That can leave one cell's modulus a fifth too high. The moduli are Voigt's averages, an upper bound. Neighbours are counted within 1.32 times the cation's usual distance to its three nearest anions, and their means are over the cations. The mean bond length averages each kind of bond's median. The formation energy is from the elements' crystals and molecules, whose runs had their own cutoff and k-meshes, with no correction. The electrons' responses are plain r²SCAN's. The spectrum is of independent electrons on a finer mesh, with the empty bands raised by HSE06's shift. Tauc's line is fitted where α is 30,000 to 200,000 per cm, and no gap is given where it ends well below the cells' lowest transitions. The index is at 633 nm, from ε∞ in a finite field, with that spectrum's dispersion.", "check_against_measurements": {"summary": "Against measurements on dense films and bulk glasses of oxides and oxynitrides, this method's mean error, and its root-mean-square error in a change, were: density 1% low and 5% (45 cases); Young's modulus 18% low and 21% (29 cases); index 1% high and 3% (34 cases); dielectric constant κ 3% low and 37% (76 cases); Tauc gap 13% low and 23% (31 cases, and 1 with no value). Over amorphous materials of all sorts, they were 1% high and 2% for 50 bond lengths, and 1% high and 13% for 53 coordination numbers. No formation energy or thermal conductivity was compared.", "properties": {"density": {"bar": "met", "least_change_taken_as_resolved": "12%"}, "Young's modulus": {"bar": "missed, with an error in a change of 21% (23% among films), against a bar of 11% and 64% for predicting no change", "least_change_taken_as_resolved": "26%"}, "refractive index": {"bar": "missed, with an error in a change of 4.1% among films, against a bar of 3.5% and 19% for predicting no change", "least_change_taken_as_resolved": "7%"}, "dielectric constant κ": {"bar": "missed, with an error in a change of 37% (45% among films), against a bar of 15% and 90% for predicting no change", "least_change_taken_as_resolved": "57%"}, "Tauc gap": {"bar": "missed, with an error in a change of 23%, against a bar of 9% and 39% for predicting no change", "least_change_taken_as_resolved": "26%"}, "mean bond length": {"bar": "missed, with an error in a change of 2.7% among films, against a bar of 2% and 22% for predicting no change", "least_change_taken_as_resolved": "4%"}, "mean coordination number": {"bar": "missed, with an error in a change of 13% (15% among films), against a bar of 10% and 69% for predicting no change", "least_change_taken_as_resolved": "17%"}}}, "atoms_in_the_cell": {"Hf": 28, "O": 65, "Y": 6}, "density_g_per_cm3": 8.819, "youngs_modulus_gpa": 153.436, "mean_coordination": 6.471, "mean_bond_length_angstrom": 2.133, "formation_energy_ev_per_atom": -3.772, "static_dielectric_constant": 19.167, "refractive_index": 2.08, "tauc_gap_ev": 5.535, "bulk_modulus_gpa": 131.358, "shear_modulus_gpa": 58.773, "electronic_dielectric_constant": 4.203, "hse06_gap_between_levels_at_gamma_ev": 5.5, "failures": [], "structure_from_the_learned_potential": {"cubic_cell_side_angstrom": 10.763, "positions_angstrom": {"Hf": [[9.754, 3.833, 0.548], [4.487, 2.954, 1.399], [7.104, 4.159, 3.183], [6.867, 0.244, 6.965], [4.157, 1.939, 7.99], [4.013, 8.876, 6.059], [0.988, 2.809, 6.126], [6.018, 8.0, 8.545], [1.102, 10.318, 5.22], [6.716, 3.489, 6.32], [8.897, 8.96, 4.525], [7.712, 8.52, 0.624], [0.874, 6.427, 5.662], [3.847, 1.277, 4.816], [9.453, 6.464, 2.559], [5.034, 6.126, 0.834], [1.742, 2.199, 10.108], [2.054, 7.861, 8.578], [10.217, 0.549, 1.538], [9.452, 8.479, 7.726], [4.152, 10.232, 10.271], [1.701, 5.806, 0.768], [6.69, 6.678, 5.541], [0.38, 5.049, 8.526], [5.481, 8.82, 2.974], [9.218, 1.513, 4.48], [4.174, 5.178, 8.726], [2.445, 8.875, 2.095]], "O": [[5.812, 4.772, 4.946], [2.401, 5.776, 7.966], [3.414, 6.266, 10.316], [10.399, 9.184, 5.995], [1.831, 1.364, 4.393], [2.219, 7.892, 6.43], [0.404, 9.108, 8.704], [6.422, 7.34, 1.634], [0.586, 2.856, 8.222], [9.002, 8.478, 2.572], [7.513, 5.1, 7.082], [6.299, 2.528, 2.219], [7.745, 2.926, 4.669], [7.955, 5.893, 3.939], [8.002, 10.754, 5.221], [0.237, 4.652, 6.509], [8.003, 8.048, 9.15], [6.968, 8.329, 4.259], [0.041, 2.45, 1.563], [4.746, 7.401, 4.767], [5.989, 9.123, 6.779], [0.141, 5.034, 1.97], [2.176, 9.106, 4.045], [3.94, 8.73, 8.318], [5.847, 9.066, 10.27], [2.61, 2.167, 1.113], [3.202, 3.382, 9.104], [7.815, 2.148, 7.43], [6.774, 9.898, 1.929], [1.049, 7.417, 1.727], [4.998, 1.276, 0.267], [5.452, 3.625, 8.005], [2.914, 0.799, 9.189], [2.498, 8.902, 10.483], [10.322, 10.621, 3.782], [3.032, 4.708, 1.799], [3.877, 2.786, 3.481], [5.238, 4.211, 10.681], [8.651, 1.364, 2.554], [0.853, 6.705, 9.876], [8.496, 10.344, 7.943], [5.434, 4.906, 2.379], [5.225, 6.535, 7.27], [9.194, 7.122, 0.594], [5.479, 0.462, 8.488], [4.714, 10.184, 4.408], [0.139, 0.991, 10.255], [10.599, 1.146, 6.296], [4.1, 9.876, 1.602], [1.969, 5.071, 4.599], [8.341, 4.699, 1.664], [8.963, 10.181, 0.357], [3.89, 7.289, 2.257], [10.608, 2.996, 4.415], [9.386, 4.784, 9.48], [10.375, 7.073, 4.312], [8.29, 7.724, 6.251], [0.952, 4.168, 10.435], [5.445, 1.68, 6.125], [2.931, 10.619, 6.248], [0.96, 10.087, 1.551], [10.723, 6.845, 7.515], [3.016, 2.544, 6.394], [8.387, 2.524, 10.411], [5.971, 6.263, 9.689]], "Y": [[0.068, 8.635, 0.077], [1.556, 3.242, 2.949], [3.938, 5.507, 3.878], [9.635, 1.352, 8.504], [7.089, 1.043, 0.919], [7.257, 4.383, 9.283]]}}, "structure_relaxed_by_dft": {"cubic_cell_side_angstrom": 10.736, "positions_angstrom": {"Hf": [[9.73, 3.829, 0.545], [4.479, 2.954, 1.397], [7.081, 4.147, 3.176], [6.854, 0.237, 6.938], [4.139, 1.911, 7.982], [4.003, 8.841, 6.032], [0.993, 2.819, 6.104], [5.988, 7.983, 8.521], [1.105, 10.31, 5.221], [6.686, 3.484, 6.308], [8.887, 8.941, 4.502], [7.686, 8.496, 0.612], [0.863, 6.418, 5.66], [3.851, 1.284, 4.807], [9.434, 6.451, 2.543], [5.018, 6.122, 0.825], [1.727, 2.187, 10.099], [2.066, 7.834, 8.577], [10.185, 0.548, 1.538], [9.424, 8.458, 7.701], [4.136, 10.202, 10.247], [1.697, 5.797, 0.758], [6.689, 6.668, 5.511], [0.378, 5.033, 8.499], [5.472, 8.802, 2.964], [9.188, 1.515, 4.478], [4.16, 5.15, 8.701], [2.435, 8.847, 2.101]], "O": [[5.802, 4.755, 4.927], [2.375, 5.734, 7.942], [3.397, 6.271, 10.267], [10.382, 9.166, 5.988], [1.836, 1.376, 4.39], [2.211, 7.871, 6.43], [0.414, 9.079, 8.674], [6.413, 7.315, 1.644], [0.605, 2.849, 8.202], [8.982, 8.46, 2.548], [7.482, 5.102, 7.067], [6.278, 2.515, 2.222], [7.732, 2.924, 4.667], [7.936, 5.888, 3.932], [7.978, 10.723, 5.204], [0.211, 4.64, 6.485], [7.974, 8.05, 9.129], [6.963, 8.319, 4.244], [0.071, 2.441, 1.523], [4.744, 7.384, 4.733], [5.984, 9.083, 6.745], [0.137, 5.02, 1.954], [2.196, 9.085, 4.062], [3.939, 8.721, 8.313], [5.815, 9.015, 10.266], [2.617, 2.146, 1.125], [3.192, 3.35, 9.098], [7.795, 2.144, 7.413], [6.766, 9.877, 1.928], [1.03, 7.396, 1.734], [4.988, 1.277, 0.243], [5.432, 3.605, 7.989], [2.891, 0.78, 9.179], [2.479, 8.868, 10.474], [10.301, 10.598, 3.775], [3.034, 4.694, 1.777], [3.877, 2.812, 3.486], [5.209, 4.21, 10.645], [8.639, 1.395, 2.547], [0.843, 6.686, 9.852], [8.479, 10.322, 7.916], [5.424, 4.899, 2.361], [5.166, 6.526, 7.249], [9.169, 7.091, 0.576], [5.465, 0.431, 8.47], [4.714, 10.167, 4.402], [0.131, 0.97, 10.226], [10.575, 1.149, 6.273], [4.085, 9.859, 1.603], [1.946, 5.047, 4.594], [8.314, 4.689, 1.662], [8.937, 10.152, 0.355], [3.865, 7.265, 2.236], [10.579, 2.989, 4.391], [9.36, 4.765, 9.459], [10.347, 7.067, 4.296], [8.283, 7.701, 6.228], [0.96, 4.161, 10.408], [5.438, 1.671, 6.118], [2.942, 10.605, 6.244], [0.949, 10.052, 1.564], [10.684, 6.82, 7.494], [3.018, 2.547, 6.38], [8.366, 2.515, 10.39], [5.958, 6.244, 9.656]], "Y": [[0.065, 8.62, 0.071], [1.554, 3.234, 2.939], [3.927, 5.474, 3.875], [9.613, 1.351, 8.477], [7.072, 1.038, 0.907], [7.237, 4.362, 9.267]]}}, "run_times": ["melt and quench on the learned potential PET-MAD-S 1.6 (with VASP's single points, to correct its pressure), 6 runs (96 to 104 atoms): 6,153 to 17,915 s each on 4 vCPUs (AMD EPYC, Intel Xeon).", "r²SCAN+rVV10 relaxation in VASP, 6 runs (96 to 104 atoms): 357 to 714 s each on 16 vCPUs (AMD EPYC, Intel Xeon).", "r²SCAN response to a field in VASP, 4 runs (96 to 104 atoms): 1,044 to 2,310 s each on 16 vCPUs (AMD EPYC, Intel Xeon).", "r²SCAN+rVV10 force constants in VASP, 4 runs (96 to 104 atoms): 760 to 1,055 s each on 16 vCPUs (AMD EPYC).", "r²SCAN+rVV10 elastic constants in VASP, 6 runs (96 to 104 atoms): 759 to 1,821 s each on 16 vCPUs (AMD EPYC, Intel Xeon).", "HSE06 levels in VASP, 4 runs (96 to 104 atoms): 286 to 455 s each on 16 vCPUs (AMD EPYC, Intel Xeon).", "r²SCAN optical spectrum in VASP, 4 runs (96 to 104 atoms): 662 to 1,028 s each on 16 vCPUs (AMD EPYC, Intel Xeon)."]}